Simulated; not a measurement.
{"formula": "C10H16N4O2", "space_group": "P-1", "property": "band gap", "method": {"name": "HSE06, without phonons or spin–orbit coupling, but for the values that name the coupling", "program": "dft", "known_error": "In our tests on crystals of molecules or rare-gas atoms, HSE06's gap was 2 to 4.6 eV narrower than our G₀W₀'s and 3.8 narrower than one measured band gap, though 0.3 above one edge of absorption."}, "notes": ["Coordinates of k are in the reciprocal axes of the conventional cell."], "values": {"band_gap_eV": 5.33, "gap_type": "indirect, but nearly direct", "valence_top_at": "zone-boundary point k = (0.5, −0.5, 0)", "conduction_bottom_at": "zone-boundary point k = (0, 0.5, −0.5)", "least_direct_gap_eV": 5.35, "least_direct_gap_at": "zone-boundary point k = (0.5, −0.5, 0)", "band_gap_with_spin_orbit_eV": 5.33}, "structure": {"cell": {"a": 7.247, "b": 8.578, "c": 8.578, "alpha": 93.16, "beta": 101.66, "gamma": 101.08}, "sites": [["C", "2i", 0.061, 0.3716, 0.1837], ["C", "2i", 0.0797, 0.1614, 0.696], ["C", "2i", 0.1718, 0.8209, 0.0005], ["C", "2i", 0.1629, 0.2128, 0.5533], ["C", "2i", 0.2479, 0.0746, 0.9437], ["C", "2i", 0.2659, 0.3877, 0.5854], ["C", "2i", 0.34, 0.3509, 0.8805], ["C", "2i", 0.3821, 0.9983, 0.1792], ["C", "2i", 0.4035, 0.8134, 0.6209], ["C", "2i", 0.4215, 0.4101, 0.7386], ["H", "2i", 0.013, 0.6394, 0.7175], ["H", "2i", 0.0269, 0.7677, 0.2869], ["H", "2i", 0.008, 0.0365, 0.6796], ["H", "2i", 0.0453, 0.193, 0.4476], ["H", "2i", 0.1305, 0.4952, 0.1803], ["H", "2i", 0.1654, 0.2944, 0.1958], ["H", "2i", 0.1605, 0.4615, 0.598], ["H", "2i", 0.2459, 0.428, 0.9129], ["H", "2i", 0.2641, 0.1381, 0.5324], ["H", "2i", 0.3288, 0.4279, 0.485], ["H", "2i", 0.3075, 0.7712, 0.6994], ["H", "2i", 0.3237, 0.8189, 0.5001], ["H", "2i", 0.4555, 0.3523, 0.9836], ["H", "2i", 0.4921, 0.5357, 0.7695], ["H", "2i", 0.4685, 0.6567, 0.278], ["H", "2i", 0.4951, 0.2652, 0.3814], ["O", "2i", 0.0754, 0.6696, 0.966], ["O", "2i", 0.4952, 0.0263, 0.3256], ["N", "2i", 0.1428, 0.9253, 0.8952], ["N", "2i", 0.2286, 0.1878, 0.8427], ["N", "2i", 0.2892, 0.8467, 0.1444], ["N", "2i", 0.3712, 0.1168, 0.0877]], "relaxed_in": "r²SCAN+rVV10", "starting_structure": "a measured one from the Crystallography Open Database"}, "ground_state": {"method": "r²SCAN+rVV10", "program": "dft", "energy_above_hull_meV_per_atom": 167, "band_gap_eV": 4.42, "magnetic_order": "none"}, "notes_on_the_results": {"notes": ["Spin–orbit coupling doesn't change the gap in r²SCAN on this structure, and so is taken not to change HSE06's.", "The remaining notes are on the crystal's structure and ground state.", "Its volume ends 6% smaller than in the measured structure from which it began. The calculation leaves out thermal and zero-point expansion.", "Another structure of this formula, a measured one (COD 2234419) in space group P-1 too, made of separate C₅H₈ON₂ molecules, lies 13 meV per atom below the crystal."]}, "run_times": {"this_property": ["HSE06 single point with band energies (64 atoms, 12 k-points, bands at 6 k-points): 58 s on 16 vCPUs (Intel Xeon).", "r²SCAN single point, 2 runs (64 atoms): 6 s (24 k-points) and 13 s (80 k-points) on 16 vCPUs (AMD EPYC).", "r²SCAN single point with band energies, 2 runs (64 atoms, 24 k-points): 14 s (bands at 30 k-points) and 15 s (bands at 87 k-points) on 16 vCPUs.", "r²SCAN+SOC single point with band energies (64 atoms, 24 k-points, with a search for the band edges over many further k-points): 15 s on 16 vCPUs (AMD EPYC).", "Together these used 32 vCPU-minutes.", "Of these, the runs added for a study of the band edges with spin–orbit coupling (methods run: r²SCAN, r²SCAN+SOC) used 17 vCPU-minutes.", "A calculation may also rest on runs that weren't added for it."]}}